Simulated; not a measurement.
{"formula": "Ca2GaVO6", "space_group": "P2_1/c", "property": "Bader charges", "method": {"name": "r²SCAN, with Bader's analysis of the density", "program": "our DFT code", "known_error": "In our tests on over 100 crystals, our DFT code's and VASP's mean charges of an element differed by 0.01 e in the median, and by about 0.3 e at most, in perchlorates, where our DFT code's match a calculation with all the electrons."}, "notes": ["A Bader charge is not an oxidation state: in a salt it's usually smaller, and in an alloy it also counts how the atoms share the space.", "Our own script averages the atoms' charges, and gives any maximum of the density on a bond between two like atoms of a non-metal or metalloid to those atoms.", "The remaining notes are on the crystal's structure and ground state.", "In our tests on thirteen oxides of pentavalent V, the gap in r²SCAN was from 13% narrower than the measured one to 30% wider, and more often wider."], "structure": {"cell": {"a": 5.296, "b": 5.364, "c": 9.187, "beta": 125.14}, "sites": [["Ca", "4e", 0.2575, 0.0406, 0.7494], ["Ga", "2a", 0, 0, 0], ["V", "2d", 0.5, 0, 0.5], ["O", "4e", 0.1854, 0.0148, 0.2564], ["O", "4e", 0.2547, 0.7058, 0.0365], ["O", "4e", 0.3333, 0.2181, 0.0378]], "relaxed_in": "r²SCAN", "starting_structure": "a calculated one from the Alexandria database"}, "values": {"mean_charges_e": {"Ca": 1.61, "Ga": 2.02, "V": 2.38, "O": -1.27}, "mean_basin_volumes_Å3": {"Ca": 11.1, "Ga": 6.7, "V": 6.1, "O": 12.0}}, "ground_state": {"method": "r²SCAN", "program": "our DFT code", "energy_above_hull_meV_per_atom": 65, "magnetic_order": "none"}, "run_times": {"this_property": ["Our DFT code, r²SCAN single point with Bader charges (20 atoms, 200 k-points): 16 s on 16 vCPUs (AMD EPYC)."]}}